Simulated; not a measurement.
{"formula": "BiCu2AlS4", "space_group": "I-42m", "property": "band gap", "method": {"name": "HSE06, without phonons or spin–orbit coupling, but for the values that name the coupling", "program": "dft", "known_error": "In our tests on 56 compounds of Tl, Pb or Bi, HSE06 without spin–orbit coupling missed the measured gap by 0.5 eV on average, and was usually too wide."}, "notes": ["The change that spin–orbit coupling makes to the gap is from HSE06 made self-consistent with it.", "The gap with the coupling is the one to compare with measurement.", "In our tests on 16 gaps under 4 eV, HSE06 with the coupling was 0.2 eV narrower than measured on average, and it can be 1 eV narrower in an ionic crystal.", "Coordinates of k are in the reciprocal axes of the conventional cell.", "The remaining notes are on the crystal's structure and ground state.", "The ground state's two gaps alone don't show whether spin–orbit coupling has inverted the bands."], "values": {"band_gap_eV": 1.19, "gap_type": "indirect", "valence_top_at": "zone-boundary point k = (0.5, 0, 0.5)", "conduction_bottom_at": "zone-boundary point k = (0, 0, 1)", "least_direct_gap_eV": 1.59, "least_direct_gap_at": "Γ", "band_gap_with_spin_orbit_eV": 0.71, "least_direct_gap_with_spin_orbit_eV": 1.22}, "structure": {"cell": {"a": 5.666, "c": 10.477}, "sites": [["Bi", "2a", 0, 0, 0], ["Cu", "4d", 0, 0.5, 0.25], ["Al", "2b", 0, 0, 0.5], ["S", "8i", 0.2152, 0.2152, 0.3604]], "relaxed_in": "r²SCAN", "starting_structure": "a calculated one from the Alexandria database"}, "ground_state": {"method": "r²SCAN", "program": "dft", "energy_above_hull_meV_per_atom": 71, "band_gap_eV": 0.71, "band_gap_with_spin_orbit_eV": 0.34, "magnetic_order": "none"}, "run_times": {"this_property": ["HSE06 single point with band energies (8 atoms, 5×5×5 k-mesh, bands at 7 k-points): 48 s on 16 vCPUs (AMD EPYC).", "HSE06 single point (8 atoms, 5×5×5 k-mesh): 23 s on 16 vCPUs (AMD EPYC).", "HSE06+SOC single point with band energies (8 atoms, 5×5×5 k-mesh, bands at 4 k-points): 5.3 min on 16 vCPUs (AMD EPYC).", "Together these used 1.7 vCPU-hours."]}}